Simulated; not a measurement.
{"material": "amorphous SiO₂/largely crystalline HfO₂ with an oxide layer of 50% C and 50% Ta", "family": "dipole layers between amorphous silica and largely crystalline hafnia", "design": {"dopant": "Ta", "codopant": "C", "share": 50}, "added_cations_1e14_per_cm2": {"C": 3.63, "Ta": 3.63}, "method": "Learned potentials made this structure. NEP89 quenched the two films, and PET-MAD relaxed them, and then, with every mass set to 25 u, melted the middle of the stack at 5000 K, held it at 3200 K for 4.5 ps, cooled it to 1400 K in 9 ps and then to 100 K, and relaxed it. r²SCAN at 500 eV (PAW, Γ point, dipole correction) then relaxed it for up to 12 steps, towards 0.12 eV/Å. Atoms tagged 0 stayed where the potentials put them, and those tagged 2 moved as one body. The undoped stacks' and crystalline oxides' values were calculated beforehand in the DFT code, with the same PAW files. A threshold shift is the vacuum step of a blank, which is the same stack with a layer of HfO₂, less this stack's. In trials with C alone, no chain of bonds joined the silica to the hafnia in 12 of 16 cells. The shift of such a cell is that of two separate faces with the oxide between them, and not of a bonded gate stack. About half of the carbon was free CO₂.", "check_against_measurements": "This method missed its check: for six elements, differences between mean shifts were 0.32 V off, where 0.25 was allowed and predicting no change gives 0.44. That supports a large change's direction, and not its size. The other quantities are unchecked.", "limits": "There is no silicon channel, gate metal or fixed charge, and the layer was put at the interface by hand. The potentials have no explicit long-range electrostatics. PET-MAD's energies favour large dipoles more than r²SCAN's do, so it probably exaggerates differences between layers. The slab's free faces can set its gap. The melt's height is fixed by an assumed volume for each oxide, which the added thickness mostly repeats.", "note": "This is one small glass. Its step scatters from glass to glass by 0.6 to 1.2 V, depending on the layer, so only the mean of many is a prediction. A state's shares are as the DFT code divides it among the atoms, and another division would give other shares.", "zero_of_the_shifts": "The blank only adds HfO₂ to HfO₂, which should shift nothing, yet its vacuum step lies 0.26 ± 0.05 V from that of the stack with no layer, for an unknown cause. So the zero of these shifts is unsure by about that much, and those from the blank were mostly more negative than the measured ones.", "threshold_shift_of_all_cells_V": {"mean": -0.28, "standard_error": 0.088, "cells": 122, "mean_from_the_stack_with_no_layer": -0.017}, "r2SCAN": {"vacuum_step_hafnia_less_silica_eV": -0.582, "slab_gap_eV": 3.346, "highest_filled_state_shares": {"Si": 0.0, "O": 0.96, "Hf": 0.04, "Ta": 0.0, "C": 0.0}, "lowest_empty_state_shares": {"Si": 0.02, "O": 0.35, "Hf": 0.0, "Ta": 0.61, "C": 0.02}, "threshold_shift_V": -1.5, "largest_force_left_eV_per_angstrom": 0.092, "dopants": {"C": {"effective_coordination_number": 2.64, "oxygen_bond_angstrom": 1.245, "share_of_its_oxygens_on_Si": 0.18, "share_of_its_oxygens_on_Hf": 0.45}, "Ta": {"effective_coordination_number": 4.37, "oxygen_bond_angstrom": 1.881, "share_of_its_oxygens_on_Si": 0.29, "share_of_its_oxygens_on_Hf": 0.47}}, "Si_O_Si_bridges": 43, "oxygens_on_one_Si": 10, "O_O_bonds": 0}, "structure_from_the_learned_potentials": {"cell_angstrom": [10.5, 10.5, 30.0], "elements": "Si Si Si O O Si O Si O O O O O Si O Si O Si O O O Si O O Si O O O O O Si Si Si O Si Si O Si O O O O Si O Si O O O O O Si Si O O O Si Si O O O Si O O Si O O O O O O O O Hf O O O Hf O O O O O O O O O O O Hf Hf O O O O Hf O Hf Hf Hf Hf Hf O O O O Hf O Hf O Hf Hf O O O O Hf O O Hf O Hf Hf Hf O O Hf Hf O Hf Hf O O O O Hf O O O O O O O O O Ta O O O O O O O O O C O Ta C O C O C O Ta O O O Ta O O", "tags": "10000010011110101010001000001111110011000001101000111111111011110110100012221221221222211111122111212121121212221121112221122111221221211122122111111111111111111111111111", "positions_angstrom": [[3.699, 6.554, 11.946], [4.351, 6.326, 8.822], [2.448, 8.462, 7.974], [2.838, 4.144, 6.133], [7.627, 9.33, 5.276], [5.653, 1.527, 7.723], [5.324, 0.568, 8.952], [7.677, 0.293, 5.97], [6.146, 0.677, 6.404], [7.592, 2.313, 14.049], [7.362, 0.301, 13.192], [3.782, 6.396, 10.335], [3.332, 8.045, 12.471], [7.079, 5.138, 6.076], [10.276, 9.737, 12.552], [1.261, 4.443, 6.383], [2.109, 3.81, 10.342], [0.442, 7.311, 6.324], [4.138, 9.899, 10.935], [1.574, 8.473, 6.59], [0.241, 3.421, 5.582], [9.214, 2.897, 5.898], [9.185, 2.352, 12.108], [8.537, 1.519, 5.239], [8.112, 7.9, 5.906], [5.745, 7.101, 8.664], [7.882, 7.853, 7.527], [10.353, 6.924, 7.775], [10.005, 3.656, 10.04], [0.202, 7.16, 12.8], [0.207, 7.362, 9.36], [9.904, 2.171, 10.673], [7.115, 9.175, 13.519], [0.67, 5.989, 10.068], [7.291, 6.694, 8.516], [4.309, 4.074, 6.812], [5.688, 8.969, 12.845], [9.754, 8.262, 12.115], [3.362, 9.729, 8.321], [4.557, 2.524, 7.124], [8.149, 4.062, 5.514], [8.451, 0.153, 7.388], [8.473, 1.536, 8.256], [9.745, 8.082, 10.492], [3.915, 0.133, 9.536], [7.405, 5.312, 7.668], [1.422, 8.412, 9.231], [3.285, 7.091, 7.888], [7.002, 2.208, 8.326], [9.685, 7.836, 5.471], [4.177, 9.413, 12.463], [2.308, 2.31, 10.905], [7.72, 6.442, 10.069], [2.523, 5.696, 12.623], [0.228, 4.605, 12.885], [0.08, 10.474, 13.962], [2.793, 1.423, 13.729], [9.055, 1.205, 9.724], [1.186, 1.111, 13.752], [4.376, 4.826, 8.246], [1.1, 5.923, 13.38], [7.046, 9.089, 15.134], [3.02, 2.288, 12.358], [0.835, 4.466, 9.588], [0.984, 4.418, 8.003], [3.084, 1.481, 9.772], [3.608, 0.006, 13.502], [9.368, 2.627, 7.496], [0.38, 9.53, 15.188], [7.318, 6.586, 5.341], [1.026, 5.926, 5.746], [5.529, 4.662, 5.886], [6.111, 6.251, 20.613], [3.783, 6.338, 22.938], [6.27, 1.092, 24.697], [3.783, 9.838, 22.94], [1.15, 9.837, 17.028], [6.313, 6.338, 22.74], [1.066, 6.334, 22.762], [4.997, 4.637, 21.01], [6.269, 4.589, 24.695], [3.471, 1.084, 24.758], [8.266, 2.305, 17.124], [8.71, 8.086, 24.761], [1.025, 4.585, 24.718], [6.27, 8.094, 24.69], [9.04, 2.831, 22.946], [9.16, 0.79, 14.422], [6.376, 9.865, 20.364], [1.008, 5.845, 16.971], [0.288, 6.117, 18.978], [10.206, 4.6, 21.061], [2.43, 2.753, 19.169], [6.312, 9.845, 22.736], [2.322, 6.335, 24.341], [0.27, 9.906, 18.748], [3.467, 7.684, 18.35], [3.772, 4.432, 19.352], [10.157, 1.083, 23.241], [0.862, 9.768, 20.574], [7.563, 9.836, 24.325], [2.776, 5.743, 18.079], [1.067, 9.836, 22.76], [8.886, 7.884, 18.498], [4.904, 6.33, 19.024], [2.322, 2.834, 24.341], [6.583, 9.136, 18.403], [10.154, 4.583, 23.243], [8.102, 6.588, 20.126], [7.563, 6.336, 24.328], [2.322, 9.835, 24.342], [9.039, 9.834, 22.944], [10.49, 8.045, 21.173], [6.92, 1.121, 19.625], [6.314, 2.834, 22.738], [0.973, 2.93, 20.564], [2.288, 4.712, 20.724], [1.435, 3.832, 16.867], [7.562, 2.832, 24.327], [3.47, 8.085, 24.757], [4.901, 4.588, 23.222], [6.605, 2.415, 18.237], [1.221, 6.453, 20.67], [1.067, 2.829, 22.759], [3.785, 2.836, 22.942], [9.132, 4.861, 19.252], [2.806, 2.216, 17.086], [2.843, 0.26, 17.34], [4.9, 8.089, 23.219], [4.902, 1.088, 23.221], [4.623, 3.123, 17.96], [1.026, 8.087, 24.718], [8.709, 4.582, 24.759], [2.35, 8.016, 20.035], [10.156, 8.086, 23.243], [5.408, 8.048, 21.078], [0.112, 1.116, 21.08], [4.749, 0.795, 21.02], [1.026, 1.087, 24.718], [8.712, 1.082, 24.76], [9.59, 4.876, 17.245], [9.04, 6.335, 22.949], [3.469, 4.587, 24.756], [4.456, 8.557, 16.783], [10.037, 2.914, 16.968], [0.861, 1.58, 10.97], [1.228, 5.978, 14.966], [5.808, 0.866, 16.881], [10.128, 3.06, 19.002], [9.398, 7.188, 15.874], [2.634, 0.362, 20.52], [7.966, 5.116, 13.066], [7.242, 4.17, 19.127], [0.676, 1.426, 16.776], [8.423, 7.84, 19.607], [1.772, 7.878, 17.208], [9.183, 3.717, 13.407], [8.03, 1.165, 13.894], [4.336, 9.824, 19.484], [8.325, 6.821, 16.131], [8.122, 8.803, 20.412], [3.852, 0.153, 20.337], [9.782, 3.42, 15.094], [5.999, 9.56, 16.744], [5.234, 6.183, 12.384], [8.205, 8.221, 12.76], [6.391, 4.055, 10.893], [6.839, 5.563, 11.571], [7.244, 6.469, 16.338], [3.204, 2.135, 15.097]]}, "structure_after_r2SCAN": {"cell_angstrom": [10.5, 10.5, 30.0], "elements": "Si Si Si O O Si O Si O O O O O Si O Si O Si O O O Si O O Si O O O O O Si Si Si O Si Si O Si O O O O Si O Si O O O O O Si Si O O O Si Si O O O Si O O Si O O O O O O O O Hf O O O Hf O O O O O O O O O O O Hf Hf O O O O Hf O Hf Hf Hf Hf Hf O O O O Hf O Hf O Hf Hf O O O O Hf O O Hf O Hf Hf Hf O O Hf Hf O Hf Hf O O O O Hf O O O O O O O O O Ta O O O O O O O O O C O Ta C O C O C O Ta O O O Ta O O", "tags": "10000010011110101010001000001111110011000001101000111111111011110110100012221221221222211111122111212121121212221121112221122111221221211122122111111111111111111111111111", "positions_angstrom": [[3.758, 6.448, 11.948], [4.351, 6.326, 8.822], [2.448, 8.462, 7.974], [2.838, 4.144, 6.133], [7.627, 9.33, 5.276], [5.653, 1.527, 7.723], [5.407, 0.479, 8.904], [7.677, 0.293, 5.97], [6.146, 0.677, 6.404], [7.744, 2.108, 14.035], [7.506, 0.094, 13.202], [3.797, 6.36, 10.333], [3.413, 7.938, 12.486], [7.079, 5.138, 6.076], [10.321, 9.606, 12.505], [1.261, 4.443, 6.383], [2.162, 3.761, 10.308], [0.442, 7.311, 6.324], [4.193, 9.762, 10.868], [1.574, 8.473, 6.59], [0.241, 3.421, 5.582], [9.214, 2.897, 5.898], [9.348, 2.164, 12.106], [8.537, 1.519, 5.239], [8.112, 7.9, 5.906], [5.745, 7.101, 8.664], [7.882, 7.853, 7.527], [10.353, 6.924, 7.775], [10.062, 3.584, 10.055], [0.297, 7.043, 12.738], [0.243, 7.316, 9.348], [9.995, 2.071, 10.635], [7.206, 8.971, 13.447], [0.712, 5.946, 10.059], [7.291, 6.694, 8.516], [4.309, 4.074, 6.812], [5.795, 8.844, 12.722], [9.819, 8.126, 12.074], [3.362, 9.729, 8.321], [4.557, 2.524, 7.124], [8.149, 4.062, 5.514], [8.451, 0.153, 7.388], [8.473, 1.536, 8.256], [9.758, 8.005, 10.453], [4.003, 0.081, 9.519], [7.405, 5.312, 7.668], [1.441, 8.383, 9.237], [3.285, 7.091, 7.888], [7.002, 2.208, 8.326], [9.685, 7.836, 5.471], [4.276, 9.291, 12.398], [2.392, 2.257, 10.851], [7.724, 6.388, 10.059], [2.593, 5.573, 12.611], [0.274, 4.491, 12.798], [0.201, 10.269, 13.932], [2.895, 1.292, 13.656], [9.074, 1.163, 9.7], [1.308, 0.903, 13.701], [4.376, 4.826, 8.246], [1.15, 5.783, 13.337], [7.139, 8.756, 15.038], [3.053, 2.217, 12.318], [0.871, 4.422, 9.591], [0.984, 4.418, 8.003], [3.267, 1.479, 9.762], [3.748, -0.09, 13.413], [9.368, 2.627, 7.496], [0.543, 9.236, 15.076], [7.318, 6.586, 5.341], [1.026, 5.926, 5.746], [5.529, 4.662, 5.886], [6.394, 5.81, 20.443], [4.031, 5.912, 22.796], [6.518, 0.666, 24.555], [4.031, 9.412, 22.798], [1.404, 9.493, 16.89], [6.561, 5.913, 22.598], [1.314, 5.908, 22.619], [5.231, 4.232, 20.879], [6.518, 4.164, 24.552], [3.719, 0.659, 24.616], [8.458, 2.036, 17.023], [8.958, 7.66, 24.618], [1.273, 4.159, 24.575], [6.518, 7.669, 24.548], [9.288, 2.406, 22.804], [9.291, 0.562, 14.456], [6.632, 9.441, 20.24], [1.204, 5.517, 16.932], [0.487, 5.768, 18.893], [10.426, 4.193, 20.932], [2.638, 2.36, 19.046], [6.56, 9.42, 22.594], [2.57, 5.91, 24.199], [0.577, 9.591, 18.618], [3.716, 7.313, 18.28], [3.988, 4.057, 19.262], [10.406, 0.657, 23.098], [1.092, 9.36, 20.451], [7.811, 9.411, 24.183], [2.971, 5.39, 18.028], [1.315, 9.411, 22.618], [9.214, 7.633, 18.228], [5.125, 5.926, 18.916], [2.57, 2.408, 24.198], [6.779, 8.677, 18.281], [10.403, 4.157, 23.101], [8.322, 6.298, 19.782], [7.811, 5.91, 24.185], [2.57, 9.41, 24.199], [9.288, 9.408, 22.802], [10.725, 7.625, 21.029], [7.151, 0.715, 19.488], [6.563, 2.409, 22.596], [1.182, 2.52, 20.433], [2.505, 4.291, 20.622], [1.626, 3.521, 16.771], [7.811, 2.407, 24.185], [3.718, 7.66, 24.615], [5.149, 4.162, 23.079], [6.822, 2.06, 18.166], [1.478, 6.058, 20.557], [1.315, 2.404, 22.616], [4.034, 2.411, 22.8], [9.35, 4.499, 19.149], [3.025, 1.904, 16.994], [3.087, -0.051, 17.137], [5.148, 7.664, 23.077], [5.151, 0.662, 23.078], [4.846, 2.768, 17.868], [1.274, 7.661, 24.576], [8.957, 4.157, 24.616], [2.601, 7.628, 19.959], [10.404, 7.66, 23.101], [5.712, 7.625, 20.913], [0.337, 0.706, 20.946], [4.988, 0.358, 20.877], [1.275, 0.661, 24.576], [8.961, 0.656, 24.617], [9.774, 4.57, 17.157], [9.288, 5.909, 22.806], [3.717, 4.161, 24.614], [4.608, 8.208, 16.669], [10.253, 2.586, 16.852], [0.97, 1.472, 10.81], [1.274, 5.792, 14.921], [6.029, 0.521, 16.828], [10.359, 2.696, 18.859], [9.149, 6.69, 15.405], [2.871, -0.051, 20.374], [8.002, 4.916, 13.044], [7.442, 3.829, 19.133], [0.874, 1.092, 16.644], [8.72, 7.556, 19.322], [2.001, 7.538, 17.147], [9.275, 3.548, 13.373], [8.174, 0.953, 13.911], [4.563, 9.396, 19.334], [8.159, 6.364, 15.915], [8.444, 8.499, 20.166], [4.088, -0.27, 20.192], [9.981, 3.186, 14.998], [6.149, 9.209, 16.672], [5.29, 6.052, 12.358], [8.272, 8.017, 12.672], [6.445, 3.949, 10.845], [6.901, 5.438, 11.556], [7.146, 6.048, 16.391], [3.367, 1.988, 15.002]]}, "run_times": ["melt and quench of 2 cells with the learned potential PET-MAD, 64 runs (170 atoms): 2,721 to 7,234 s each on 4 vCPUs (AMD EPYC, Intel Xeon).", "r²SCAN relaxation, 125 runs (170 atoms): 143 to 1,451 s each on 16 vCPUs (AMD EPYC, Intel Xeon).", "HSE06 single point, 4 runs (170 atoms): 526 to 774 s each on 16 vCPUs (AMD EPYC, Intel Xeon)."]}